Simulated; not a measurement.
{"formula": "ErPtSb", "space_group": "F-43m", "property": "second-order optical susceptibility", "method": {"name": "r²SCAN perturbation theory to third order, for the electrons at low frequency with the ions held", "program": "Our DFT code, with our own scripts for the figures over directions", "known_error": "The error of these figures isn't known, since our tests against measurement counted no such run."}, "notes": ["The response has local fields but no excitons, and keeps r²SCAN's own gap, which is about 0.3 eV on its k-mesh, though a mesh can miss the band edges.", "A direction in square brackets is a lattice vector's.", "If spin–orbit coupling, which this response leaves out, makes the real gap narrower than r²SCAN's is without it, the electrons' response is probably larger, and if it closes or inverts the gap these values don't hold.", "The remaining notes are on the crystal's structure and ground state.", "Er is calculated as trivalent, with its 4f electrons held in the core, so their moment and levels are left out. Its PAW file is pslibrary's, regenerated with an added f projector that was set by agreement with VASP.", "The ground state's band edges weren't searched for again with spin–orbit coupling, so its gap with that may be too wide. The ground state's two gaps alone don't show whether spin–orbit coupling has inverted the bands.", "With spin–orbit coupling a gap in r²SCAN is usually too narrow, unless the bands are inverted, so it needn't be nearer the real one than the gap without.", "The ground state's values with spin–orbit coupling are our DFT code's without it, plus the changes that VASP finds in r²SCAN, since our DFT code can't add it with our PAW files that hold 4f electrons in the core."], "caution": "Some of these results are doubtful; see the notes after them.", "values": {"powder_d_pm_per_V": null, "largest_d_with_pump_and_harmonic_polarised_alike_pm_per_V": null}, "structure": {"cell": {"a": 6.53}, "sites": [["Er", "4a", 0, 0, 0], ["Pt", "4c", 0.25, 0.25, 0.25], ["Sb", "4b", 0.5, 0.5, 0.5]], "relaxed_in": "r²SCAN", "starting_structure": "a calculated one from the Materials Project"}, "ground_state": {"method": "r²SCAN", "program": "our DFT code", "energy_above_hull_meV_per_atom": 0, "magnetic_order_without_4f_moments": "none"}, "notes_on_the_results": {"notes": ["This run failed a check, so its figures are only in these notes, as calculated, and aren't given as values. In r²SCAN the least direct gap is only 0.34 eV, under our limit of 0.7 eV, below which a response of third order depends strongly on the gap, and may not be converged.", "d = χ⁽²⁾/2 in pm/V, with x, y and z along a, b and c: d₁₄ = −1813, and symmetry gives the rest.", "Kurtz and Perry's root mean square over orientations, as for a powder, is 1532 pm/V. With the pump and its harmonic polarised alike, d reaches 2094 pm/V, along [111].", "The electrons' refractive index at low frequency is 4.284. Miller's ratio, the powder's d over the cube of the mean susceptibility of 17.4, is 0.293 pm/V. The run bounds its own numerical error at 2.17 pm/V in an entry of d.", "The remaining notes are on the crystal's structure and ground state.", "Without spin–orbit coupling, a narrow gap in r²SCAN of a compound of Sb, Te, Hg or Tl can be too wide as well as too narrow."]}, "run_times": {"this_property": ["Our DFT code, r²SCAN DFPT Raman tensors and χ⁽²⁾ with their ground state (3 atoms, 5×5×5 k-mesh, 8×8×8 non-uniform k-mesh for the field's response in a reduced basis): 91 s on 16 vCPUs (AMD EPYC)."]}}